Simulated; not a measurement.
{"formula": "Ti3MnC2As2", "space_group": "P3m1", "property": "optical response and colour of a metal", "method": {"name": "r²SCAN", "program": "dft", "known_error": "In our tests on 21 metals, its reflectance near 633 nm missed the measured one by 4 percentage points in the median, but by 19 to 28 in copper, TiN and AuAl₂, and in an earlier test by 38 in VN."}, "notes": ["The spectrum is that of independent particles, without local fields or spin–orbit coupling. The free electrons' damping isn't calculated, but taken as 0.1 eV. The transitions between bands are smeared by 0.1 eV, and their lifetimes, which would smooth peaks and dips, are left out.", "A reflectance is a flat surface's at normal incidence, and the colour is that of its mirror reflection in daylight. They and ε are means over polarisations. The film is free-standing and has that mean ε, and the sunlight is AM1.5G. The sphere is far smaller than the wavelength, and a value for a range is a mean over photon energy.", "These are the figures of the magnetic order that is given, and can change much with that order. The plasma energy and colour can be far off if the moments are false.", "The lowest plasmon is taken as the first energy at which ε₁ rises through zero with an ε₂ under 2, or under 5 if that zero is sharp. The strongest peak of energy loss can lie far higher. Over 8 eV ε₁ often grazes zero, so the plasmon can be many eV wide, and another zero could have counted. Its energy hasn't been tested against measurement.", "The remaining notes are on the crystal's structure and ground state.", "r²SCAN can give a metal moments that are too large, or that the real one lacks, and can choose the wrong order."], "caution": "The crystal's structure or ground state is in some doubt; see the notes after the results.", "values": {"unscreened_plasma_energy_of_free_electrons_eV": 3.03, "least_unscreened_plasma_energy_over_polarisations_eV": 2.94, "polarisation_of_plasmon_and_onset": "none, as they are those of the mean ε", "lowest_plasmon_eV": 20.98, "interband_onset_eV": null, "reflectance_percent": {"450 nm": 45, "550 nm": 47, "633 nm": 50, "650 nm": 50}, "permittivity_at_633_nm": {"ε1": 4.5, "ε2": 19}, "interband_ε2": {"0.5 eV": 57, "0.75 eV": 41, "1 eV": 35, "1.25 eV": 29, "1.5 eV": 22, "2 eV": 18, "3 eV": 17, "5 eV": 11}, "colour_CIELAB": {"L*": 74, "a*": 2, "b*": 3, "C*": 3}, "sunlight_absorbed_by_an_opaque_piece_percent": 47, "daylight_through_a_10_nm_film_percent": 26, "width_of_hyperbolic_range_eV": 0.0, "absorption_of_a_small_sphere_in_water_um2_per_um3": {"400 to 700 nm": 13, "700 to 1350 nm": 5.3}, "mean_interband_ε2_from_800_to_2500_nm": 35}, "structure": {"cell": {"a": 3.196, "c": 11.556}, "sites": [["Ti", "1a", 0, 0, 0], ["Ti", "1a", 0, 0, 0.3188], ["Ti", "1b", "1/3", "2/3", 0.5147], ["Mn", "1b", "1/3", "2/3", 0.8193], ["C", "1c", "2/3", "1/3", 0.4169], ["C", "1c", "2/3", "1/3", 0.9062], ["As", "1a", 0, 0, 0.6785], ["As", "1b", "1/3", "2/3", 0.1595]], "relaxed_in": "r²SCAN", "starting_structure": "a calculated one from the Open Quantum Materials Database"}, "ground_state": {"method": "r²SCAN", "program": "dft", "energy_above_hull_meV_per_atom": 93, "magnetic_order": "ferromagnetic", "kind_of_order_is_decided_in_this_method": false}, "notes_on_the_results": {"notes": ["The free electrons' plasma energy is 3.03 eV (3.1 across c and 2.9 along c). The mean ε₁ first rises through zero at 0.69 eV, but with an ε₂ of 47 that is too damped to count as a plasmon. The lowest zero that is sharp, or has little loss, is the plasmon at 20.98 eV.", "The mean ε₂ of the transitions between bands is already over 1 at 0.3 eV, the lowest energy that is looked at, so no onset is given. A clear window, in which it stays under 1 just above the plasmon, is looked for only where the plasmon lies under 5 eV.", "At 633 nm, by axis, ε is 7.0 + 20i across c and −0.48 + 17i along c. Depending on the polarisation, it reflects 49% across c and 52% along c, a contrast of 3 points.", "The absorption of a small sphere of it in water has no strong, clear peak between 0.5 and 5 eV, but rises to 47 μm² per μm³ by 5 eV. The sphere's plasmon needs ε₁ near −3.5 and a small ε₂.", "From 3.71 eV to 5.09 eV, ε₁ is negative for one polarisation and positive for another, and that is the widest of several such stretches. But to count as hyperbolic it has to be larger in size than ε₂ in both, and no such range is 0.05 eV wide. Within that stretch it comes nearest at 4.54 eV, where ε is −1.3 + 12i across c and 1.5 + 14i along c.", "The remaining notes are on the crystal's structure and ground state.", "The magnetic order is undecided, since the lowest states are too close to rank with confidence."]}, "run_times": {"this_property": ["r²SCAN single point with independent-particle optics (8 atoms, 1,152 k-points, 99 bands, k·p interpolation between the k-points, spin-polarised): 1.7 min on 16 vCPUs (Intel Xeon)."]}}